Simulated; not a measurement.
{"formula": "W2(PO4)3", "space_group": "R-3", "property": "effective masses", "method": {"name": "r²SCAN+U without spin–orbit coupling or phonons, as the bare bands' conductivity masses, averaged over each edge's carriers at 300 K", "program": "The DFT code and BoltzTraP2 26.3.1"}, "notes": ["A carrier's mass is the harmonic mean over directions.", "The distance to the next band is the least at one k-point, among the states within 0.1 eV of the edge.", "Spin–orbit coupling on its heavy atoms can change the masses markedly.", "The moments are held in their order, which a real crystal may have lost at 300 K. Another order, even of nearly the same energy, can halve or double a heavy mass.", "Values are capped at 50 mₑ. A heavier mass is only rough, and the interpolation's noise can make it far too light.", "These masses can depend strongly on the U, and with the same U two codes differed by a quarter in one of our tests. Real carriers in such a crystal may hop as small polarons, which are left out.", "Coordinates of k are in the reciprocal axes of the conventional cell.", "The remaining notes are on the crystal's structure and ground state.", "The gap in r²SCAN+U may be too narrow, but a U on Mo or W can also open a gap in a crystal that is really a metal.", "The magnetic orders were compared without spin–orbit coupling, which is strong on W, and can change which is lowest.", "r²SCAN+U can choose the wrong magnetic order, or give one to a crystal that really has none."], "caution": "Some of these results are doubtful; see the notes after them.", "structure": {"cell": {"a": 8.573, "c": 22.267}, "sites": [["W", "6c", 0, 0, 0.1421], ["W", "6c", 0, 0, 0.3549], ["P", "18f", 0.0019, 0.2835, 0.7504], ["O", "18f", -0.0028, 0.8131, 0.9082], ["O", "18f", 0.0085, 0.8137, 0.1901], ["O", "18f", 0.07, 0.2216, 0.4059], ["O", "18f", 0.0682, 0.212, 0.7]], "relaxed_in": "r²SCAN+U (U = 3 eV on W)", "starting_structure": "a calculated one from the Materials Project"}, "values": {"electron_mass_mₑ": 9.9, "electron_masses_by_direction_mₑ": {"in the ab plane": 7.2, "along c": 36}, "electron_density_of_states_mass_mₑ": 13, "effective_density_of_conduction_states_at_300_K_per_cm3": 1.2e+21, "conduction_bottom_at": "near k = (0.73, −0.36, 0.01)", "distance_to_the_next_conduction_band_of_its_spin_eV": 0.0, "hole_mass_mₑ": "over 50", "hole_masses_by_direction_mₑ": {"in the ab plane": "over 50", "along c": "over 50"}, "hole_density_of_states_mass_mₑ": 24, "effective_density_of_valence_states_at_300_K_per_cm3": 3e+21, "valence_top_at": "near k = (0.73, −0.36, 0.01)", "distance_to_the_next_valence_band_of_its_spin_eV": 0.0}, "ground_state": {"method": "r²SCAN+U", "program": "dft", "energy_above_hull_meV_per_atom": 6, "magnetic_order": "antiferromagnetic"}, "notes_on_the_results": {"notes": ["Holes, whose edge lies at a point near k = (0.73, −0.36, 0.01): 54 mₑ in the ab plane and 140 along c, with a harmonic mean of 68. Their density-of-states mass, with all bands and valleys, is 24.2 mₑ. At the edge's own wavevector, the next band of its spin lies 0.07 eV lower. Among the states within 0.1 eV of the edge, that vertical distance falls to zero."], "on_the_method": {"known_error": "We have no test on magnets or on bands as narrow as its electrons' and holes', whose masses depend strongly on the functional and the U, and whose real carriers often hop as small polarons."}}, "run_times": {"this_property": ["r²SCAN+U single point with band energies, 5 runs (34 atoms, 98 k-points, spin-polarised): from 39 s (bands at 2 k-points) to 4.5 min (bands at 320 k-points) on 16 vCPUs (AMD EPYC), summing to 12 min.", "BoltzTraP2, band interpolation and Boltzmann transport (34 atoms, 10 bands, 140 irreducible k-points): 3 s on 4 vCPUs (AMD EPYC).", "Together these used 3.3 vCPU-hours."]}}